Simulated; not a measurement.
{"formula": "K2Sr(SO4)2", "space_group": "R-3m", "property": "Bader charges", "method": {"name": "r²SCAN, with Bader's analysis of the density", "program": "our DFT code", "known_error": "In our tests on over 100 crystals, our DFT code's and VASP's mean charges of an element differed by 0.01 e in the median, and by about 0.3 e at most, in perchlorates, where our DFT code's match a calculation with all the electrons."}, "notes": ["A Bader charge is not an oxidation state: in a salt it's usually smaller, and in an alloy it also counts how the atoms share the space.", "Our own script averages the atoms' charges, and gives any maximum of the density on a bond between two like atoms of a non-metal or metalloid to those atoms.", "The remaining notes are on the crystal's structure and ground state.", "The gap in r²SCAN is typically 20 to 30% too narrow, by our tests."], "values": {"mean_charges_e": {"K": 0.89, "Sr": 1.72, "S": 4.07, "O": -1.45}, "mean_basin_volumes_Å3": {"K": 17.5, "Sr": 16.9, "S": 3.4, "O": 15.0}}, "structure": {"cell": {"a": 5.453, "c": 20.852}, "sites": [["K", "6c", 0, 0, 0.2012], ["Sr", "3a", 0, 0, 0], ["S", "6c", 0, 0, 0.4018], ["O", "6c", 0, 0, 0.3309], ["O", "18h", 0.1483, 0.8517, 0.5744]], "relaxed_in": "r²SCAN", "starting_structure": "a calculated one, made by putting other elements into a structure from the Materials Project or the Crystallography Open Database and relaxing it with the learned potential PET-OMat"}, "ground_state": {"method": "r²SCAN", "program": "our DFT code", "energy_above_hull_meV_per_atom": 0, "magnetic_order": "none"}, "run_times": {"this_property": ["Our DFT code, r²SCAN single point with Bader charges (13 atoms, 245 k-points): 27 s on 4 vCPUs (Intel Xeon)."]}}